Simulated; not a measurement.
{"formula": "MgHgTe2", "space_group": "R3m", "property": "refractive index and optical absorption", "method": {"name": "r²SCAN+rVV10 by independent particles, moved to HSE06's gap, without excitons, local fields, phonons or spin–orbit coupling", "program": "dft", "known_error": "In our tests on 54 crystals with direct gaps over 1.2 eV, it missed the refractive index measured below the gap by 3% on average, while Abbe numbers were about a quarter too high, and absorption near the edge was often only half the measured."}, "notes": ["If p, d or f levels of Hg and Te form a band edge, spin–orbit coupling mixes them, which can shrink the spread between polarisations.", "The onsets share the error of HSE06's gap. In our tests on 150 semiconductors to which it gave 1 to 4 eV, HSE06 missed the measured gap by 0.3 eV on average, and was up to about 1 eV too narrow in ionic ones.", "The remaining notes are on the crystal's structure and ground state.", "The ground state's two gaps alone don't show whether spin–orbit coupling has inverted the bands.", "Without spin–orbit coupling, a narrow gap in r²SCAN+rVV10 of a compound of Sb, Te, Hg or Tl can be too wide as well as too narrow.", "With spin–orbit coupling a gap in r²SCAN+rVV10 is usually too narrow, unless the bands are inverted, so it needn't be nearer the real one than the gap without."], "caution": "Some of these results are doubtful; see the notes after them.", "structure": {"cell": {"a": 4.599, "c": 22.306}, "sites": [["Mg", "3a", 0, 0, 0], ["Hg", "3a", 0, 0, 0.4982], ["Te", "3a", 0, 0, 0.371], ["Te", "3a", 0, 0, 0.8746]], "relaxed_in": "r²SCAN+rVV10", "starting_structure": "a calculated one from the Alexandria database"}, "values": {"refractive_index_at_long_wavelengths": 2.82, "electronic_permittivity": 7.94, "refractive_index_at_589_nm": 3.04, "birefringence_at_long_wavelengths": 0.122, "birefringence_at_589_nm": 0.006, "abbe_number": null, "onset_of_direct_absorption_at_1_per_μm_eV": 1.06, "onset_above_band_gap_eV": 0.03, "onset_of_direct_absorption_at_10_per_μm_eV": 2.04, "direct_absorption_at_589_nm_per_μm": 11, "efficiency_of_an_ideal_solar_cell_0.5_μm_thick_by_direct_absorption_percent": 30.2}, "ground_state": {"method": "r²SCAN+rVV10", "program": "dft", "energy_above_hull_meV_per_atom": 11, "magnetic_order": "none"}, "notes_on_the_results": {"notes": ["Every transition is moved up by 0.40 eV, which makes the least direct gap 1.03 eV, as in HSE06. That is also its band gap.", "The transition across r²SCAN+rVV10's least direct gap, at Γ, is allowed: its Kane energy 2|p|²/m is 7.7 eV, as a mean over polarisations (12 across c and 0.00 along c). That is summed over the 2 transitions within about 0.03 eV of the lowest.", "Some polarisation reaches 1 per μm at 1.04 eV, and at 1.25 eV all of them do, a spread of 0.20 eV. By axis, it is first reached at 1.04 eV across c and 1.25 eV along c.", "Up to 8 eV, the mean ε₂, smoothed, has peaks of 8.0 at 3.0 eV, 7.7 at 4.3 eV, 12 at 5.5 eV and 9.3 at 6.5 eV.", "Light of 589 nm lies above the direct gap, so the index there is the real part of a complex one, which we haven't tested and which can change fast with the wavelength. The mean index rises by 0.0445 from 656 to 486 nm, for an Abbe number of 45.8, which doesn't count, since the crystal absorbs at or near those wavelengths.", "Sunlight (AM1.5G) offers 46.8 mA/cm² above the band gap of 1.03 eV, of which a film 500 nm thick on a mirror, with no reflection at its front, absorbs 44.7. With only the radiative loss of a perfect absorber with that gap, a film's efficiency would be 30.2%.", "Spin–orbit coupling, which is left out, narrows the least direct gap by 0.30 eV, and may move the onsets by as much. A solar cell's efficiency could be far from this one."]}, "run_times": {"this_property": ["HSE06 single point (4 atoms, 108 k-points): 13 s on 16 vCPUs (AMD EPYC).", "r²SCAN+rVV10 single point with independent-particle optics, 2 runs (4 atoms, 256 k-points): 15 s (1 k-point for the optics, 8 empty bands) and 3.9 min (25 empty bands) on 4 vCPUs (AMD EPYC).", "Together these used 20 vCPU-minutes."]}}